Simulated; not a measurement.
{"material": "Cu(001) on ZrO₂(210) (polar orthorhombic hafnia structure)", "family": "metal films on oxides and halides", "design": {"metal": "Cu(001)", "substrate": "o-ZrO2(210)"}, "interface": "Cu(001) on ZrO₂(210) (polar orthorhombic hafnia structure)", "metal_structure": "fcc", "model": "A clean film on a clean face, at 0 K. It is strained to a common cell with at least six of its atoms to a layer, and never to a smaller one or a multiple of that, even where the two lattices match, so it usually meets the face at many different sites. The work of adhesion is the work to part them, or twice the metal's surface energy if that is less. The contact angle follows from it by the Young–Dupré equation.", "method": "r²SCAN+rVV10 with PAW at 450 eV, in the DFT code. The learned potential PET-MAD searched for the face's reconstruction and the film's placing, and DFT relaxed the lowest that it found, with the ceramic's lower half held and the film's outer layers rigid. There is no dipole correction. Each material's crystal and surface energy, and an insulator's band edges, were calculated once beforehand, and aren't among this design's timed runs.", "check_against_measurements": {"summary": "The work of adhesion was compared with published wetting, mostly read at second hand (Harding 1970, Ogino 1973, Li 1992, Gladkikh 2015, and others). Nearly all is of liquid drops, whose works were divided by 0.78, the median ratio of the liquids' measured tensions to the calculated surface energies. On 46 pairs, changes were 0.73 J/m² off, against 0.84 for predicting none, but changes of substrate alone were no better than predicting none, and Fe, Co and Ni on silica came out about 1 J/m² too low. So the least change is supported only for a change of metal. A single contact angle, fitted to all pairs, does better, at 0.60. Pairs that reacted in the laboratory were left out, though some are allowed here, such as Ti on MgO. The angle was not scored, and the height and the barrier are unchecked. Three pairs that were found later, on Y₂O₃ and BaTiO₃, were missed by 0.4 to 0.6 J/m², and leave those figures nearly as they are. Only 16 of the listed crystals were compared, so the rest are unchecked, as are films of Sb, Bi and compounds.", "properties": {"work of adhesion": {"bar": "missed, with an error in a change of 0.73 J/m² where at most 0.45 was allowed, and 73% of signs right where 80% were needed", "least_change_taken_as_resolved": "0.8 J/m²"}}, "failed": {"a work of adhesion's change between two substrates": "an error in a change of 0.68 J/m², against a bar of 0.45 and 0.60 for predicting no change"}}, "work_of_adhesion_J_per_m2": 1.17, "work_to_part_J_per_m2": 1.17, "work_to_part_before_sides_relax_J_per_m2": 1.41, "work_to_part_by_PET_MAD_J_per_m2": 0.9, "given_back_as_sides_relax_J_per_m2": {"film": 0.05, "ceramic": 0.19}, "contact_angle_degrees": 115, "metal_surface_energy_J_per_m2": 2.02, "ceramic_surface_energy_mean_of_both_faces_J_per_m2": 1.75, "first_layer_above_highest_ceramic_atom_angstrom": 1.78, "first_layer_to_nearest_ceramic_atom": {"Cu–O": {"least_angstrom": 1.92, "mean_angstrom": 2.7, "film_atoms": 18, "film_atoms_near_the_least": 5, "near_means_within_angstrom": 0.35}, "Cu–Zr": {"least_angstrom": 2.75, "mean_angstrom": 3.13, "film_atoms": 18, "film_atoms_near_the_least": 9, "near_means_within_angstrom": 0.35}}, "in_the_top_angstrom_of_a_cell_of_the_bare_face": "4 O and 2 Zr", "area_angstrom2": 116.1, "film_principal_strains": [0.0096, 0.0073], "angle_as_laid_between_film_shortest_in_plane_bond_and_face_shortest_repeat_degrees": 0.0, "k_mesh": [5, 1, 1], "electron_barrier_with_HSE06_edges_eV": 2.07, "ceramic_HSE06_gap_on_its_mesh_eV": 5.52, "barrier_range_over_the_middle_atoms_eV": 0.7, "barrier_definition": "The bulk's HSE06 conduction edge, lined up on the electrostatic potential at the slab's middle atoms, less the slab's r²SCAN+rVV10 Fermi level. The range is the span of those atoms' line-ups. That span is between single sites of a thin, relaxed slab, and isn't the mean's error. In 173 test designs the innermost atoms alone moved the mean by at most about 0.25 eV.", "bulk_HSE06_and_r2SCAN_edges_seconds_on_16_CPUs": 137, "crystals": ["ZrO₂ is indexed in Pca21, with a = 5.271 Å, b = 5.061 Å, c = 5.084 Å, as DFT relaxed it. It started from the Materials Project's entry mp-556605, which PET-MAD relaxed first."], "structure_relaxed_by_PET_MAD": {"cell_angstrom": [[0.0, 5.084, 0.0], [-22.826, 0.0, 0.0], [0.0, 0.0, 27.024]], "elements": ["O", "O", "Zr", "Zr", "Zr", "Zr", "O", "O", "O", "O", "O", "O", "O", "O", "O", "O", "O", "O", "Zr", "Zr", "Zr", "Zr", "O", "O", "O", "O", "Zr", "Zr", "Zr", "Zr", "O", "O", "O", "O", "O", "O", "O", "O", "O", "O", "O", "O", "Zr", "Zr", "Zr", "Zr", "O", "O", "O", "O", "Zr", "Zr", "Zr", "Zr", "O", "O", "O", "O", "O", "O", "O", "O", "O", "O", "O", "O", "Zr", "Zr", "Zr", "Zr", "O", "O", "O", "O", "Zr", "Zr", "Zr", "Zr", "O", "O", "O", "O", "O", "O", "O", "O", "O", "O", "O", "O", "Zr", "Zr", "Zr", "Zr", "O", "O", "Cu", "Cu", "Cu", "Cu", "Cu", "Cu", "Cu", "Cu", "Cu", "Cu", "Cu", "Cu", "Cu", "Cu", "Cu", "Cu", "Cu", "Cu", "Cu", "Cu", "Cu", "Cu", "Cu", "Cu", "Cu", "Cu", "Cu", "Cu", "Cu", "Cu", "Cu", "Cu", "Cu", "Cu", "Cu", "Cu", "Cu", "Cu", "Cu", "Cu", "Cu", "Cu", "Cu", "Cu", "Cu", "Cu", "Cu", "Cu", "Cu", "Cu", "Cu", "Cu", "Cu", "Cu", "Cu", "Cu", "Cu", "Cu", "Cu", "Cu", "Cu", "Cu", "Cu", "Cu", "Cu", "Cu", "Cu", "Cu", "Cu", "Cu", "Cu", "Cu"], "positions_angstrom": [[-1.14, 0.905, 5.537], [-12.553, 0.905, 5.537], [-11.19, 2.089, 6.309], [-22.603, 2.089, 6.309], [-5.427, 0.148, 6.143], [-16.84, 0.148, 6.143], [-6.975, 1.186, 5.5], [-18.388, 1.186, 5.5], [-3.834, 1.357, 6.306], [-15.247, 1.357, 6.306], [-3.708, 3.948, 6.546], [-15.121, 3.948, 6.546], [-9.582, 0.937, 6.485], [-20.995, 0.937, 6.485], [-9.53, 3.463, 6.622], [-20.943, 3.463, 6.622], [-6.193, 3.498, 6.89], [-17.606, 3.498, 6.89], [-7.883, 2.297, 6.917], [-19.296, 2.297, 6.917], [-2.206, 0.11, 7.046], [-13.618, 0.11, 7.046], [-0.918, 3.475, 7.254], [-12.331, 3.475, 7.254], [-5.745, 0.954, 7.963], [-17.158, 0.954, 7.963], [-4.341, 2.63, 7.973], [-15.754, 2.63, 7.973], [-9.827, 4.919, 8.22], [-21.24, 4.919, 8.22], [-0.275, 0.998, 8.043], [-11.688, 0.998, 8.043], [-8.247, 1.211, 8.626], [-19.659, 1.211, 8.626], [-8.144, 3.771, 8.846], [-19.556, 3.771, 8.846], [-2.832, 1.285, 8.72], [-14.245, 1.285, 8.72], [-2.765, 3.809, 9.026], [-14.178, 3.809, 9.026], [-10.61, 3.28, 9.332], [-22.022, 3.28, 9.332], [-1.084, 2.549, 9.271], [-12.496, 2.549, 9.271], [-6.64, 0.007, 9.559], [-18.053, 0.007, 9.559], [-5.507, 3.253, 9.575], [-16.92, 3.253, 9.575], [-10.081, 0.738, 10.331], [-21.496, 0.735, 10.309], [-8.908, 2.494, 10.345], [-20.323, 2.489, 10.345], [-3.0, 0.051, 10.6], [-14.417, 0.044, 10.598], [-4.905, 0.762, 10.589], [-16.305, 0.767, 10.588], [-1.357, 1.292, 10.905], [-12.747, 1.278, 10.894], [-1.278, 3.842, 11.177], [-12.651, 3.83, 11.19], [-7.384, 1.212, 11.087], [-18.776, 1.223, 11.093], [-7.285, 3.742, 11.289], [-18.687, 3.757, 11.303], [-3.8, 3.566, 11.894], [-15.192, 3.536, 11.85], [-5.635, 2.448, 11.649], [-17.04, 2.461, 11.655], [-11.137, 0.021, 11.931], [-22.557, 0.022, 11.922], [-9.806, 3.423, 11.993], [-21.27, 3.391, 11.926], [-3.186, 0.958, 12.677], [-14.536, 0.894, 12.662], [-1.896, 2.64, 12.803], [-13.317, 2.602, 12.777], [-7.594, 4.889, 12.946], [-18.954, 4.933, 12.943], [-9.341, 0.869, 13.03], [-20.754, 0.86, 13.002], [-5.993, 1.007, 13.256], [-17.324, 1.026, 13.274], [-5.922, 3.568, 13.412], [-17.284, 3.586, 13.43], [-0.416, 1.352, 13.319], [-11.806, 1.345, 13.334], [-0.295, 3.834, 13.627], [-11.73, 3.824, 13.728], [-8.444, 3.666, 14.443], [-19.834, 3.599, 14.231], [-10.133, 2.555, 13.864], [-21.536, 2.564, 13.823], [-4.362, 4.786, 13.705], [-15.723, 4.761, 13.729], [-2.956, 3.428, 14.424], [-14.395, 3.308, 14.331], [-19.662, 6.218, 16.245], [-17.088, 6.156, 16.153], [-14.573, 6.219, 16.218], [-11.978, 6.297, 16.146], [-9.479, 6.25, 16.314], [-6.909, 6.183, 16.197], [-4.423, 6.119, 16.282], [-1.901, 6.19, 16.219], [-22.18, 6.248, 16.307], [-19.667, 8.769, 16.143], [-17.119, 8.726, 16.186], [-14.544, 8.786, 16.203], [-11.942, 8.863, 15.936], [-9.413, 8.816, 16.243], [-6.879, 8.728, 15.987], [-4.388, 8.672, 16.248], [-1.858, 8.744, 16.088], [-22.213, 8.775, 16.326], [-20.877, 7.504, 17.978], [-18.358, 7.474, 17.934], [-15.829, 7.482, 17.945], [-13.255, 7.52, 17.917], [-10.769, 7.552, 17.916], [-8.166, 7.504, 17.952], [-5.694, 7.472, 17.94], [-3.13, 7.452, 17.976], [-0.656, 7.498, 17.964], [-20.881, 4.943, 17.978], [-18.366, 4.919, 17.932], [-15.816, 4.925, 17.936], [-13.251, 4.952, 17.903], [-10.774, 4.941, 17.931], [-8.169, 4.949, 17.97], [-5.7, 4.87, 17.931], [-3.126, 4.901, 17.965], [-0.654, 4.941, 17.966], [-19.626, 6.212, 19.743], [-17.09, 6.212, 19.743], [-14.554, 6.212, 19.743], [-12.017, 6.212, 19.743], [-9.481, 6.212, 19.743], [-6.945, 6.212, 19.743], [-4.409, 6.212, 19.743], [-1.872, 6.212, 19.743], [-22.162, 6.212, 19.743], [-19.626, 8.754, 19.743], [-17.09, 8.754, 19.743], [-14.554, 8.754, 19.743], [-12.017, 8.754, 19.743], [-9.481, 8.754, 19.743], [-6.945, 8.754, 19.743], [-4.409, 8.754, 19.743], [-1.872, 8.754, 19.743], [-22.162, 8.754, 19.743], [-20.894, 7.483, 21.524], [-18.358, 7.483, 21.524], [-15.822, 7.483, 21.524], [-13.285, 7.483, 21.524], [-10.749, 7.483, 21.524], [-8.213, 7.483, 21.524], [-5.677, 7.483, 21.524], [-3.141, 7.483, 21.524], [-0.604, 7.483, 21.524], [-20.894, 4.941, 21.524], [-18.358, 4.941, 21.524], [-15.822, 4.941, 21.524], [-13.285, 4.941, 21.524], [-10.749, 4.941, 21.524], [-8.213, 4.941, 21.524], [-5.677, 4.941, 21.524], [-3.141, 4.941, 21.524], [-0.604, 4.941, 21.524]]}, "structure_relaxed_by_DFT": {"cell_angstrom": [[0.0, 5.084, 0.0], [-22.826, 0.0, 0.0], [0.0, 0.0, 27.024]], "elements": ["O", "O", "Zr", "Zr", "Zr", "Zr", "O", "O", "O", "O", "O", "O", "O", "O", "O", "O", "O", "O", "Zr", "Zr", "Zr", "Zr", "O", "O", "O", "O", "Zr", "Zr", "Zr", "Zr", "O", "O", "O", "O", "O", "O", "O", "O", "O", "O", "O", "O", "Zr", "Zr", "Zr", "Zr", "O", "O", "O", "O", "Zr", "Zr", "Zr", "Zr", "O", "O", "O", "O", "O", "O", "O", "O", "O", "O", "O", "O", "Zr", "Zr", "Zr", "Zr", "O", "O", "O", "O", "Zr", "Zr", "Zr", "Zr", "O", "O", "O", "O", "O", "O", "O", "O", "O", "O", "O", "O", "Zr", "Zr", "Zr", "Zr", "O", "O", "Cu", "Cu", "Cu", "Cu", "Cu", "Cu", "Cu", "Cu", "Cu", "Cu", "Cu", "Cu", "Cu", "Cu", "Cu", "Cu", "Cu", "Cu", "Cu", "Cu", "Cu", "Cu", "Cu", "Cu", "Cu", "Cu", "Cu", "Cu", "Cu", "Cu", "Cu", "Cu", "Cu", "Cu", "Cu", "Cu", "Cu", "Cu", "Cu", "Cu", "Cu", "Cu", "Cu", "Cu", "Cu", "Cu", "Cu", "Cu", "Cu", "Cu", "Cu", "Cu", "Cu", "Cu", "Cu", "Cu", "Cu", "Cu", "Cu", "Cu", "Cu", "Cu", "Cu", "Cu", "Cu", "Cu", "Cu", "Cu", "Cu", "Cu", "Cu", "Cu"], "positions_angstrom": [[-1.14, 0.905, 5.537], [-12.553, 0.905, 5.537], [-11.19, 2.089, 6.309], [-22.603, 2.089, 6.309], [-5.427, 0.148, 6.143], [-16.84, 0.148, 6.143], [-6.975, 1.186, 5.5], [-18.388, 1.186, 5.5], [-3.834, 1.357, 6.306], [-15.247, 1.357, 6.306], [-3.708, 3.948, 6.546], [-15.121, 3.948, 6.546], [-9.582, 0.937, 6.485], [-20.995, 0.937, 6.485], [-9.53, 3.463, 6.622], [-20.943, 3.463, 6.622], [-6.193, 3.498, 6.89], [-17.606, 3.498, 6.89], [-7.883, 2.297, 6.917], [-19.296, 2.297, 6.917], [-2.206, 0.11, 7.046], [-13.618, 0.11, 7.046], [-0.918, 3.475, 7.254], [-12.331, 3.475, 7.254], [-5.745, 0.954, 7.963], [-17.158, 0.954, 7.963], [-4.341, 2.63, 7.973], [-15.754, 2.63, 7.973], [-9.827, 4.919, 8.22], [-21.24, 4.919, 8.22], [-0.275, 0.998, 8.043], [-11.688, 0.998, 8.043], [-8.247, 1.211, 8.626], [-19.659, 1.211, 8.626], [-8.144, 3.771, 8.846], [-19.556, 3.771, 8.846], [-2.832, 1.285, 8.72], [-14.245, 1.285, 8.72], [-2.765, 3.809, 9.026], [-14.178, 3.809, 9.026], [-10.61, 3.28, 9.332], [-22.022, 3.28, 9.332], [-1.084, 2.549, 9.271], [-12.496, 2.549, 9.271], [-6.64, 0.007, 9.559], [-18.053, 0.007, 9.559], [-5.507, 3.253, 9.575], [-16.92, 3.253, 9.575], [-10.087, 0.737, 10.31], [-21.499, 0.736, 10.286], [-8.907, 2.489, 10.353], [-20.324, 2.485, 10.35], [-2.997, 0.053, 10.608], [-14.413, 0.045, 10.611], [-4.904, 0.758, 10.565], [-16.305, 0.762, 10.569], [-1.35, 1.294, 10.894], [-12.746, 1.284, 10.89], [-1.266, 3.847, 11.156], [-12.644, 3.835, 11.175], [-7.381, 1.216, 11.074], [-18.777, 1.224, 11.079], [-7.276, 3.747, 11.284], [-18.675, 3.759, 11.29], [-3.792, 3.564, 11.866], [-15.189, 3.531, 11.827], [-5.629, 2.441, 11.657], [-17.034, 2.456, 11.659], [-11.133, 0.023, 11.94], [-22.552, 0.028, 11.925], [-9.791, 3.43, 11.98], [-21.24, 3.415, 11.917], [-3.2, 0.971, 12.648], [-14.553, 0.906, 12.646], [-1.897, 2.649, 12.788], [-13.318, 2.61, 12.769], [-7.593, 4.871, 12.952], [-18.963, 4.917, 12.936], [-9.339, 0.878, 13.003], [-20.749, 0.878, 12.981], [-5.982, 0.997, 13.236], [-17.33, 1.023, 13.243], [-5.911, 3.557, 13.409], [-17.288, 3.58, 13.424], [-0.419, 1.356, 13.315], [-11.814, 1.342, 13.335], [-0.285, 3.848, 13.596], [-11.722, 3.829, 13.7], [-8.457, 3.669, 14.416], [-19.852, 3.621, 14.228], [-10.138, 2.551, 13.857], [-21.547, 2.567, 13.819], [-4.358, 4.781, 13.694], [-15.734, 4.767, 13.73], [-2.922, 3.448, 14.389], [-14.381, 3.332, 14.308], [-19.652, 6.221, 16.254], [-17.08, 6.164, 16.185], [-14.576, 6.211, 16.233], [-11.982, 6.28, 16.17], [-9.478, 6.262, 16.319], [-6.92, 6.194, 16.214], [-4.424, 6.136, 16.271], [-1.889, 6.201, 16.236], [-22.171, 6.255, 16.311], [-19.662, 8.771, 16.133], [-17.112, 8.736, 16.192], [-14.55, 8.784, 16.184], [-11.943, 8.85, 15.98], [-9.425, 8.834, 16.229], [-6.907, 8.738, 16.03], [-4.416, 8.705, 16.251], [-1.879, 8.754, 16.085], [-22.217, 8.781, 16.319], [-20.876, 7.51, 17.962], [-18.351, 7.486, 17.918], [-15.828, 7.49, 17.937], [-13.272, 7.516, 17.901], [-10.772, 7.556, 17.902], [-8.172, 7.512, 17.945], [-5.692, 7.482, 17.93], [-3.147, 7.469, 17.951], [-0.662, 7.507, 17.953], [-20.89, 4.944, 17.964], [-18.373, 4.925, 17.926], [-15.817, 4.925, 17.931], [-13.252, 4.948, 17.895], [-10.767, 4.948, 17.928], [-8.188, 4.954, 17.956], [-5.704, 4.891, 17.93], [-3.126, 4.915, 17.956], [-0.646, 4.943, 17.951], [-19.628, 6.216, 19.71], [-17.092, 6.216, 19.71], [-14.556, 6.216, 19.71], [-12.02, 6.216, 19.71], [-9.484, 6.216, 19.71], [-6.948, 6.216, 19.71], [-4.411, 6.216, 19.71], [-1.875, 6.216, 19.71], [-22.165, 6.216, 19.71], [-19.628, 8.758, 19.71], [-17.092, 8.758, 19.71], [-14.556, 8.758, 19.71], [-12.02, 8.758, 19.71], [-9.484, 8.758, 19.71], [-6.948, 8.758, 19.71], [-4.411, 8.758, 19.71], [-1.875, 8.758, 19.71], [-22.165, 8.758, 19.71], [-20.897, 7.487, 21.49], [-18.36, 7.487, 21.49], [-15.824, 7.487, 21.49], [-13.288, 7.487, 21.49], [-10.752, 7.487, 21.49], [-8.216, 7.487, 21.49], [-5.68, 7.487, 21.49], [-3.143, 7.487, 21.49], [-0.607, 7.487, 21.49], [-20.897, 4.945, 21.49], [-18.36, 4.945, 21.49], [-15.824, 4.945, 21.49], [-13.288, 4.945, 21.49], [-10.752, 4.945, 21.49], [-8.216, 4.945, 21.49], [-5.68, 4.945, 21.49], [-3.143, 4.945, 21.49], [-0.607, 4.945, 21.49]]}, "run_times": ["search of a film's placings with PET-MAD (168 atoms): 195 s on 16 vCPUs (AMD EPYC).", "r²SCAN+rVV10 relaxation of a slab, 5 runs (72 to 168 atoms): 102 to 547 s each on 16 vCPUs (AMD EPYC, Intel Xeon).", "r²SCAN+rVV10 levels of a slab (168 atoms): 155 s on 16 vCPUs (AMD EPYC)."]}